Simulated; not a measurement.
{"formula": "Hf4Pd3Pt", "space_group": "Pm", "property": "relaxed structure and formation energy", "method": {"name": "r²SCAN", "program": "dft", "known_error": "On alloys and other crystals with few anions or none in our tests, it missed measured formation enthalpies by 0.05 eV per atom and volumes by 1.5% on average. Its competing phases and elements may have used any of our builds. Put on one zero, their energies agreed within 0.13 meV per atom in nine of ten, but about one magnetic run in fifty ended in another state."}, "notes": ["A learned potential took the relaxation's first steps, and DFT finished it. No distortion of lower symmetry was looked for, except any that an order of spins or orbitals brings, so the crystal may be unstable against one.", "The values with spin–orbit coupling rest on a further run, with no atom moved. All the others leave it out.", "The hull is built from a list of measured and predicted phases of these elements, in the same method. Most of those were relaxed by a learned potential and then loosely by DFT, which in a few left the potential's cell as it was.", "In our tests the cohesive energies of 22 transition metals missed by 0.4 eV per atom on average, and a compound carries its elements' errors in proportion.", "The states at the Fermi level are averaged over about 0.1 eV.", "A label such as Hf1 counts that element's sites, in the structure's order.", "The formation energy is relative to hcp Hf, fcc Pd (ferromagnetic in r²SCAN, unlike the real metal; the moments lower that metal by about 10 meV per Pd atom) and fcc Pt.", "Our list of phases has no other structure of this formula, so none was compared."], "structure": {"cell": {"a": 5.394, "b": 4.401, "c": 6.246, "beta": 90}, "sites": [["Hf", "1a", 0, 0, 0], ["Hf", "1a", 0.1996, 0, 0.4951], ["Hf", "1b", 0.4921, 0.5, 0.8511], ["Hf", "1b", 0.7055, 0.5, 0.3512], ["Pd", "1a", 0.5147, 0, 0.1286], ["Pd", "1a", 0.689, 0, 0.633], ["Pd", "1b", 0.0039, 0.5, 0.7217], ["Pt", "1b", 0.1925, 0.5, 0.2196]], "relaxed_in": "r²SCAN", "before_relaxation": {"source": "a guess, made by putting other elements into another crystal's structure, and relaxing or resizing it with learned potentials", "space_group": "Pm", "cell": {"a": 5.35, "b": 4.449, "c": 6.233, "beta": 90.12}, "sites": [["Hf", "1a", 0, 0, 0], ["Hf", "1a", 0.2106, 0, 0.4957], ["Hf", "1b", 0.4943, 0.5, 0.8504], ["Hf", "1b", 0.7134, 0.5, 0.3513], ["Pd", "1a", 0.5196, 0, 0.1307], ["Pd", "1a", 0.6945, 0, 0.6352], ["Pd", "1b", 0.0091, 0.5, 0.7187], ["Pt", "1b", 0.1957, 0.5, 0.2181]]}}, "values": {"formation_energy_eV_per_atom": -0.808, "energy_above_hull_meV_per_atom": 12, "cohesive_energy_eV_per_atom": 6.24, "band_gap_eV": 0.0, "states_at_fermi_level_per_eV_per_atom": 0.66, "unenhanced_sommerfeld_coefficient_mJ_per_K2_per_mol_of_atoms": 1.56, "density_g_per_cm3": 13.76, "volume_Å3_per_atom": 18.53, "magnetic_order": "none", "formation_energy_with_spin_orbit_eV_per_atom": -0.812, "band_gap_with_spin_orbit_eV": 0.0, "states_at_fermi_level_with_spin_orbit_per_eV_per_atom": 0.65, "dimensions_of_bonding": 3, "is_polar": true, "nearest_neighbours_Å": {"Hf–Pd": 2.74, "Hf–Pt": 2.75}, "neighbours": {"Hf1 and Hf2": "5 Pd at 2.74 to 2.89 Å, 2 Pt at 2.79 Å and 8 Hf at 3.27 to 3.63 Å", "Hf3": "6 Pd (1 at 2.76, 4 at 2.80 and 1 at 2.88 Å), 1 Pt at 2.81 Å and 8 Hf at 3.33 to 3.63 Å", "Hf4": "2 Pt at 2.75 and 2.89 Å, 5 Pd (2 at 2.80 and 3 at 2.82 Å) and 8 Hf at 3.33 to 3.62 Å", "Pd1": "7 Hf at 2.74 to 2.89 Å, 2 Pt at 2.86 Å and 2 Pd at 3.23 and 3.29 Å", "Pd2": "7 Hf at 2.78 to 2.89 Å and 4 Pd (2 at 2.83, 1 at 3.23 and 1 at 3.29 Å)", "Pd3": "7 Hf at 2.76 to 2.88 Å, 2 Pd at 2.83 Å and 2 Pt at 3.27 and 3.30 Å", "Pt": "7 Hf at 2.75 to 2.89 Å and 4 Pd (2 at 2.86, 1 at 3.27 and 1 at 3.30 Å)"}, "lowest_mixture_of_other_formulas": [{"formula": "HfPd", "space_group": "Cmcm", "share_of_atoms": 0.667, "formation_energy_eV_per_atom": -0.684, "structure_is_from": "the Materials Project"}, {"formula": "Hf4PdPt3", "space_group": "Pm", "share_of_atoms": 0.333, "formation_energy_eV_per_atom": -1.094, "structure_is_by_analogy": true}], "energy_above_that_mixture_meV_per_atom": 12}, "notes_on_the_results": {"notes": ["The relaxed crystal is itself among the listed phases, one built by analogy with a form of Pd₃PtGe₄.", "No lower state came from starting with parallel or opposed spins."]}, "run_times": {"relaxation_and_ground_state": ["The learned potential PET-MAD, first guess at the structure, which DFT may not use (8 atoms): 10 s on 4 vCPUs (AMD EPYC).", "r²SCAN single point, 12 runs (8 atoms): from 23 s (224 k-points, light settings) to 49 s (224 k-points, spin-polarised, light settings) on 4 vCPUs (AMD EPYC), summing to 8.4 min.", "r²SCAN single point (8 atoms, 576 k-points): 19 s on 16 vCPUs (AMD EPYC).", "r²SCAN relaxation (8 atoms, 240 k-points, 7 steps): 24 s on 16 vCPUs (AMD EPYC).", "r²SCAN single point with band energies (8 atoms, 300 k-points, bands at 420 k-points): 27 s on 16 vCPUs (AMD EPYC).", "r²SCAN single point with density of states (8 atoms, 160 k-points, 1,280-point k-mesh for the density of states): 22 s on 16 vCPUs (AMD EPYC).", "r²SCAN+SOC single point with density of states (8 atoms, 160 k-points, 1,280-point k-mesh for the density of states): 2.0 min on 16 vCPUs (AMD EPYC).", "Together these used 90 vCPU-minutes."]}}